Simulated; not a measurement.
{"formula": "C10H10BaO8S2", "space_group": "C2/c", "property": "band gap", "method": {"name": "HSE06, without phonons or spin–orbit coupling, but for the values that name the coupling", "program": "dft", "known_error": "In our tests on 150 semiconductors to which it gave 1 to 4 eV, HSE06 missed the measured gap by 0.3 eV on average, and was up to about 1 eV too narrow in ionic ones."}, "notes": ["Coordinates of k are in the reciprocal axes of the conventional cell."], "structure": {"cell": {"a": 22.504, "b": 5.662, "c": 10.086, "beta": 92.76}, "sites": [["Ba", "4e", 0, 0.1536, 0.25], ["H", "8f", 0.0684, 0.1153, 0.5194], ["H", "8f", 0.0559, 0.3447, 0.5983], ["H", "8f", 0.1556, -0.0056, 0.0963], ["H", "8f", 0.1621, 0.3221, 0.3135], ["H", "8f", 0.2302, 0.2628, 0.702], ["C", "8f", 0.177, 0.3757, 0.9366], ["C", "8f", 0.1949, 0.4334, 0.3647], ["C", "8f", 0.2022, 0.0307, 0.0837], ["C", "8f", 0.2189, 0.2253, 0.0057], ["C", "8f", 0.2441, 0.1127, 0.6449], ["O", "8f", 0.0425, 0.1832, 0.5839], ["O", "8f", 0.0701, 0.4849, 0.8484], ["O", "8f", 0.0825, 0.3353, 0.0746], ["O", "8f", 0.0937, 0.0692, 0.8876], ["S", "8f", 0.0997, 0.3136, 0.9364]], "relaxed_in": "r²SCAN+rVV10", "starting_structure": "a measured one from the Crystallography Open Database"}, "values": {"band_gap_eV": 3.79, "gap_type": "direct", "valence_top_at": "zone-boundary point k = (0.5, 0.5, −0.5)", "conduction_bottom_at": "zone-boundary point k = (0.5, 0.5, −0.5)", "least_direct_gap_eV": 3.79, "band_gap_with_spin_orbit_eV": 3.79}, "ground_state": {"method": "r²SCAN+rVV10", "program": "dft", "energy_above_hull_meV_per_atom": 160, "band_gap_eV": 3.1, "magnetic_order": "none"}, "notes_on_the_results": {"notes": ["Spin–orbit coupling doesn't change the gap in r²SCAN on this structure, and so is taken not to change HSE06's."]}, "run_times": {"this_property": ["HSE06 single point with band energies (62 atoms, 10 k-points, bands at 4 k-points): 32 s on 16 vCPUs (AMD EPYC).", "r²SCAN single point, 2 runs (62 atoms): 8 s (16 k-points) and 20 s (60 k-points) on 16 vCPUs (AMD EPYC).", "r²SCAN single point with band energies, 2 runs (62 atoms, 16 k-points): 14 s (bands at 18 k-points) and 19 s (bands at 29 k-points) on 16 vCPUs (AMD EPYC).", "r²SCAN+SOC single point with band energies (62 atoms, 16 k-points, with a search for the band edges over many further k-points): 32 s on 16 vCPUs (AMD EPYC).", "Together these used 33 vCPU-minutes.", "Of these, the runs added for a study of the band edges with spin–orbit coupling (methods run: r²SCAN, r²SCAN+SOC) used 25 vCPU-minutes.", "A calculation may also rest on runs that weren't added for it."]}}